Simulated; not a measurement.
{"property": "binding of a point defect to a dislocation", "host": "BAs", "host_structure": "zinc-blende", "dislocation": "30° Shockley partial", "burgers_vector": "1/6⟨112⟩, 1.95 Å long", "line": "⟨110⟩", "glide_plane": "{111}", "core": "As core", "form": "glide set, with its core atoms paired along the line", "defect": "interstitial Be", "series": ["Interstitials at the 30° Shockley partial (As core) in BAs, by defect", "Interstitial Be at the dislocations of BAs, by dislocation"], "definition": "The defect's energy in the perfect crystal less that at its best place found at the core, each over the same cell without it, so that a positive value means attraction. The defect is defined by the atoms added and removed, and may take any shape. The main value has the Fermi level at the middle of each method's own gap, and on each side the charge that HSE06 makes stable there, among those found. The cores' own bands keep their filling.", "cell": "A periodic cell of 576 atoms, 13.5 Å long along the line, has two straight dislocations of opposite sign, joined by a ribbon of intrinsic stacking fault. Each lies 16 Å from the nearest other, and the cell was strained to cancel its mean stress, except along the line. The two cores are chemically unlike, and can carry opposite charges, which shifts each one's electrostatic potential. One dislocation takes the defect.", "method": "Plane-wave PAW DFT in our DFT code, at 0 K, with no vibrations or spin–orbit coupling. Every run has a cutoff of 330 eV (the middle of its fade, and below the program's default for many elements), with our DFT code's larger frozen core for As, and Gaussian smearing of 0.01 eV. r²SCAN relaxed the structures, at its own lattice. The values in HSE06 and a dielectric-dependent r²SCAN hybrid (10.7% exact exchange, which is 1/ε∞ in r²SCAN) are single points on those. Each supercell's energy follows our DFT code's search for lower electronic states, magnetic ones included. The reference is a perfect supercell of 576 atoms with the same length along the line. Forces are under 0.02 eV/Å, at the k-point (¼, ¼, ¼). Charged cells have Kumagai and Oba's correction, with r²SCAN's static permittivity (a mean of 9.4), and the two cells are aligned by the potential at the atoms farthest from the cores. A charge counts only where our own test finds its carriers bound to the defect, and not spread through the cell or along a core. A carrier that only a hybrid's own relaxation would trap is missed.", "search": "At the core the learned potential PET-MAD made 192 relaxations, from unlike hollows and other places and from random leaps. At each charge of the main search another learned potential relaxed 144 starts. In 184 more in all, the interstitial had changed places with a near atom. DFT relaxed 46 structures: the lowest of those, and at other charges its own lowest and some with a bond opened, and some for their likeness to the crystal's best. The perfect crystal was searched likewise, with 26 in DFT.", "known_errors": "This kind of calculation missed its small check against measurements. In Si, r²SCAN binds neutral O 44% and neutral B 90% more strongly than measured, and neutral Au 53% more weakly, though measurements average over sites. A weaker check of sites, mostly against images of nitride alloys, passed with 9 of 10: in eight cases in GaN, AlN and diamond (four from one experiment) r²SCAN puts the solute on the observed side of the core, as its size alone would, and in GaN it picks the dislocation that gathers more Al, but not the one that gathers more Mg. Binding energies in other hosts, and the charge levels, are unchecked. In 15 repeats, a cell with 1.8 times the atoms changed r²SCAN's binding by 0.025 eV (3%) on average, and by up to 0.08 eV (20%) for a charged dopant in GaAs. In 5, a longer line changed it by 0.016 eV (1%) on average. In 29 random cases, two searches from different seeds, one twice as wide and neither with exchanges of atoms, gave main values within 0.05 eV in 25. For a vacancy and an interstitial in SiC they differed by 0.6 and 0.7 eV (19 and 66%). In 6 cases the energy at some charge differed by over 0.1 eV, so the other charges and the levels are less sure. On 67 bindings in 14 semiconductors, r²SCAN in VASP differed by 0.024 eV (2%) on average, and at most by 0.18 eV (43%), for Cu in InP. That leaves out five in which VASP ended in another spin state, and those in which it gave no value. In 58 tests of r²SCAN, PBEsol and RPBE on small cells, these settings gave forces within 0.5% of those at 600 eV with the default cores.", "doubts": ["A charged defect's binding here includes the electrostatic potential of a charged line, which depends on the distance to the other core, and in a real crystal on its screening.", "Some of these results are doubtful; see the notes after them."], "charge": {"at_the_core": -2, "in_the_perfect_crystal": 2}, "binding_energy_eV": {"r²SCAN": 2.81, "HSE06": 2.46, "dielectric-dependent r²SCAN hybrid": 2.81}, "agreement": "All find attraction. They span 0.35 eV, or 13% of their mean size.", "by_charge": {"+2": {"r²SCAN at the core": "4 B + 6 As at 2.07–2.54 Å, 0.0 μB, and metastable, as freeing carriers to a band gains 1.01 eV", "r²SCAN in the perfect crystal": "4 B + 6 As at 2.07–2.47 Å, 0.0 μB"}, "+1": {"r²SCAN at the core": "leaves holes in a band", "r²SCAN in the perfect crystal": "4 B + 6 As at 2.06–2.47 Å, 1.0 μB"}, "0": {"r²SCAN at the core": "2 B + 3 As at 1.99–2.35 Å, 0.0 μB", "r²SCAN in the perfect crystal": "4 B + 6 As at 2.05–2.47 Å, 0.0 μB", "binding_eV": {"r²SCAN": 2.99}}, "−1": {"r²SCAN at the core": "4 As at 2.16–2.26 Å, 1.0 μB", "r²SCAN in the perfect crystal": "4 As at 2.13–2.15 Å, 1.0 μB", "binding_eV": {"r²SCAN": 2.84}}, "−2": {"r²SCAN at the core": "4 As at 2.12–2.24 Å, 0.0 μB", "r²SCAN in the perfect crystal": "4 As at 2.13–2.15 Å, 0.0 μB", "binding_eV": {"r²SCAN": 3.96, "HSE06": 4.02}}}, "charge_levels": {"about": "Transitions between the charges that count, in eV above the perfect crystal's valence edge, so with no shallow, hydrogen-like ones. HSE06 has only the charges that r²SCAN makes stable, or nearly so, in or near its gap, at the core or in the crystal. The core's are given only within the window in which the clean core stays neutral, as judged by the clean array's bands and by opening a bond to trap two carriers.", "r²SCAN": {"crystal's_gap": 1.4, "in_the_perfect_crystal": {"+2/+1": 0.86, "+1/−1": 0.97, "−1/−2": 1.16}, "window": [0.11, 0.7], "at_the_core": {"0/−2": 0.45}, "binding_eV_with_the_Fermi_level_at_the_window's_ends": [1.13, 2.8]}, "HSE06": {"crystal's_gap": 1.84, "in_the_perfect_crystal": {"+2/+1": 1.26, "+1/−1": 1.27, "−1/−2": 1.44}, "window": [0.12, 1.16], "at_the_core": {"0/−2": 0.79}, "binding_eV_with_the_Fermi_level_at_the_window's_ends": [0.6, 3.42]}}, "by_place": {"about": "r²SCAN's binding at each unlike place that it relaxed, with the charge +2 there and in the perfect crystal. It leaves out 6 where the defect didn't hold that charge or the other dislocation changed, which may be lower.", "columns": ["x from the core's middle (Å)", "y", "the clean site's volume (% over the crystal's)", "nearest atoms", "binding (eV)"], "rows": [[-3.6, 3.5, 1.3, "4 B + 6 As at 2.07–2.54 Å", -0.1], [-0.6, 3.5, 4.5, "4 B + 4 As at 2.02–2.52 Å", -0.2], [-0.1, -4.9, -2.3, "4 B + 6 As at 2.04–2.54 Å", -0.29], [1.9, -2.2, -0.9, "4 B + 5 As at 2.01–2.51 Å", -0.53]]}, "structures_in_r²SCAN": {"about": "Of the main states. Atoms are given in Å from the guest, with z along the line, and at the core y normal to {111}. The crystal's nearest neighbours are 2.07 Å apart. An interstitial's clean site is the six nearest atoms of the clean cell. A Löwdin charge depends on its basis, and suits only a comparison of the two places.", "clean_core": {"period_ang": 6.77, "in_6.77_ang_of_line": {"rings_of_3_4_5_or_7_atoms": {"5": 3}, "atoms_without_their_four_usual_neighbours": {"As bonded to 1 As and 3 B": 2}}, "shortest_and_longest_bonds_ang": {"B–As": [2.01, 2.19], "As–As": [2.6, 2.6]}, "least_and_greatest_bond_angle_deg": [93, 125]}, "at_the_core": {"ang_from_the_core's_middle": 2.7, "side": "away from the extra half-plane (stretched)", "clean_site's_Voronoi_volume_percent_over_the_crystal's": 5.0, "electron's_potential_energy_at_the_clean_site_over_the_far_atoms'_eV": -0.34, "nearest_atoms": "4 As at 2.12–2.24 Å", "host_atoms_that_moved_over_0.3_bonds": 2, "Lowdin_charge_e": 1.36, "moment_added_to_the_cell_muB": 0.0, "charge_correction_eV": 0.35, "atoms": ["Be 0.00 0.00 0.00", "As 1.15 -0.64 -1.66", "As 0.01 2.21 -0.07", "As 1.14 -0.62 1.81", "As -2.14 -0.61 -0.31", "B -1.13 -3.06 -0.01", "B -3.06 0.15 1.38", "B 0.03 0.06 3.38", "B 0.06 0.05 -3.40", "B 1.56 -2.68 -1.42", "B -0.98 2.92 1.58", "B 3.08 0.13 -1.58", "B 1.99 2.91 0.03", "B -0.97 2.91 -1.79", "B 3.07 0.13 1.85", "B 1.32 -2.66 2.06", "B -3.04 0.12 -2.03", "As -2.03 -0.56 3.06"]}, "in_the_perfect_crystal": {"nearest_atoms": "4 B + 6 As at 2.07–2.47 Å", "host_atoms_that_moved_over_0.3_bonds": 0, "Lowdin_charge_e": 1.6, "moment_added_to_the_cell_muB": 0.0, "charge_correction_eV": 0.37, "atoms": ["Be 0.00 0.00 0.00", "B -1.95 -0.69 0.00", "B 0.00 2.07 0.00", "B 0.98 -0.69 -1.69", "B 0.98 -0.69 1.70", "As -2.01 1.42 0.00", "As -1.00 -1.42 -1.74", "As 1.01 1.42 -1.74", "As -1.00 -1.42 1.74", "As 1.01 1.42 1.74", "As 2.02 -1.42 0.00"]}}, "notes_on_the_results": {"doubts": ["In r²SCAN the clean cell would itself take up charge at that Fermi level, so the neutral line isn't the true reference there."]}, "run_times": ["r²SCAN relaxation of the host alone in the dipole's cell, with a search for lower electronic states, in our DFT code (576 atoms): 33 s on one H100.", "a search of a defect's sites and shapes, with the learned potential PET-MAD, 2 runs (576 atoms): 427 to 737 s each on 16 vCPUs (AMD EPYC).", "r²SCAN relaxation of the defect in the dipole's cell, with a search for lower electronic states, in our DFT code, 46 runs (577 atoms): 21 to 87 s each on one H100.", "relaxations with a learned potential, and not DFT, 17 runs (577 atoms): 9 to 62 s each on one shared H100.", "r²SCAN relaxation of the host after the guest has left, in the dipole's cell, with a search for lower electronic states, in our DFT code, 5 runs (576 atoms): 34 to 48 s each on one H100.", "HSE06 single point of the defect in the dipole's cell, with a search for lower electronic states, in our DFT code, 3 runs (577 atoms): 37 to 42 s each on one H100.", "HSE06 single point of the host alone in the dipole's cell, with a search for lower electronic states, in our DFT code (576 atoms): 39 s on one H100.", "r²SCAN relaxation of carriers that the clean core traps, in the dipole's cell, with a search for lower electronic states, in our DFT code, 2 runs (576 atoms): 25 to 28 s each on one H100.", "HSE06 single point of carriers that the clean core traps, in the dipole's cell, with a search for lower electronic states, in our DFT code (576 atoms): 38 s on one H100.", "dielectric-dependent r²SCAN hybrid single point of the defect in the dipole's cell, with a search for lower electronic states, in our DFT code (577 atoms): 50 s on one H100.", "dielectric-dependent r²SCAN hybrid single point of the host alone in the dipole's cell, with a search for lower electronic states, in our DFT code (576 atoms): 48 s on one H100.", "r²SCAN relaxation of the host alone in the perfect supercell, with a search for lower electronic states, in our DFT code (576 atoms): 20 s on one H100.", "r²SCAN relaxation of the defect in the perfect supercell, with a search for lower electronic states, in our DFT code, 26 runs (577 atoms): 22 to 67 s each on one H100.", "HSE06 single point of the defect in the perfect supercell, with a search for lower electronic states, in our DFT code, 4 runs (577 atoms): 38 to 42 s each on one H100.", "HSE06 single point of the host alone in the perfect supercell, with a search for lower electronic states, in our DFT code (576 atoms): 38 s on one H100.", "dielectric-dependent r²SCAN hybrid single point of the defect in the perfect supercell, with a search for lower electronic states, in our DFT code (577 atoms): 46 s on one H100.", "dielectric-dependent r²SCAN hybrid single point of the host alone in the perfect supercell, with a search for lower electronic states, in our DFT code (576 atoms): 47 s on one H100."]}